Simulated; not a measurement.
{"material": "amorphous Ho₁O₀.₉₁N₀.₃₉ on Si", "family": "amorphous insulators on silicon, germanium and other cubic channels", "design": {"channel": "Si", "host": "Ho", "guest": null, "share": 0.4, "nitrogen": 0.3}, "what": "one periodic stack of amorphous Ho₁O₀.₉₁N₀.₃₉ and Si(001), with two interfaces", "formula": "Ho49N23O55Si88", "method": "A stack is periodic, with two abrupt interfaces on Si(001), and has no native oxide, interlayer, hydrogen or fixed charge. The insulator has just enough extra anions to take the electrons of the faces' cut bonds. The insulator was melted and quenched between the faces by the learned potential PET-MAD, with every mass set to 25 u, under restraints that keep the channel whole, its back bonds free of anions, the anions apart and the film unpolarised. Then r²SCAN relaxed it for up to about eight steps at one k-point, with the channel's inner planes held, and lined up the two sides by the potentials at their atoms. The insulator's edges are medians over 6 cells of the glass alone, which PET-MAD quenched and r²SCAN relaxed. They are from PBE0 with 1/ε∞ of exact exchange, in one snapshot of PET-MAD's zero-point and 300 K vibrations. The channel's edges are HSE06's at r²SCAN's lattice, with the valence edge raised as spin–orbit coupling raises r²SCAN's. The code is our DFT code, but for the channel's lattice and spin–orbit shift and the glass's ε∞, which are VASP's.", "check_against_measurements": {"summary": "This method failed its check, against internal photoemission from one group on 12 channels and photoemission from seven groups on silicon. Between channels, a change in the insulator's conduction edge over the channel's valence edge was 0.68 eV off (root mean square), where 0.5 was allowed and predicting no change gives 0.70. A change of insulator was 0.69 eV off for electrons, against 0.64, and 0.87 for holes, against 0.92. Without silica, both were about twice as far off as predicting no change. Against internal photoemission, the conduction edges of insulators other than silica lay 0.5 eV too low on silicon, on average, and 0.5 eV too high on germanium. Barriers for holes were 0.7 eV too high on average, and Al₂O₃'s and HfO₂'s on silicon 0.9 to 2.3 eV too high. Nine of the alloy channels weren't compared, SiGe among them. The channel's gap, which the barrier for electrons subtracts, is unchecked, as are the density, the permittivity and the bonds.", "properties": {}}, "known_limit": "Where our DFT code holds a lanthanide's 4f shell in the core, it uses pslibrary's PAW files with an added f projector. That projector was set by agreement with VASP, so a repeat in VASP isn't wholly independent.", "caveats": ["The potential feels no long-range field, and it sets where the ions near the interface end up, and so the interface's dipole. Melting eight pairs again in r²SCAN moved their mean barriers by up to 0.7 eV, and the standard errors leave that out.", "A stack has a gap if r²SCAN gives it over 0.3 eV at its one k-point. The others are averaged in, and the mean is unsound if they are the majority.", "The learned potential treated Ho as Y. DFT has Ho with its 4f shell in the core, so the edges leave out any 4f levels.", "By our own rule, a cell is partly crystallised if its cations' strongest Bragg peak is over half a perfect crystal's. Glassy ones have 0.15 to 0.4 of it, and some lie between.", "The hybrid's gaps of these glasses can miss those of real films by about 2 eV either way. Silica's is 9.9 eV against a measured 8.9 (Afanas'ev and Stesmans, 2000)."], "this_stack": {"electron_barrier_ev": 0.614, "hole_barrier_ev": 1.698, "r2scan_gap_at_one_k_point_ev": 0.781}, "mean_of_all_stacks": {"electron_barrier_ev": 0.949, "hole_barrier_ev": 1.363, "percent_with_a_gap": 80.0}, "partly_crystallised": false, "strongest_bragg_peak_of_the_cations": 0.383, "mean_atom_of_the_channel_faces": {"bonds_to_insulator_anions": 1.938, "bonds_to_insulator_cations": 0.0, "bonds_along_the_face": 0.0, "share_with_under_four_bonds": 0.062}, "largest_force_left_ev_angstrom": 0.102, "quench_ps": 13.8, "structure_from_learned_potential": {"lattice_angstrom": [[10.88, 0.0, 0.0], [0.0, 10.88, 0.0], [0.0, 0.0, 32.503]], "sites_fractional": [["Si", 0.9857, 0.9827, 0.4215], ["Si", 0.2734, 0.2728, 0.4178], ["Si", 0.0533, 0.535, 0.4238], ["Si", 0.2468, 0.7502, 0.4127], ["Si", 0.4468, 0.9547, 0.4278], ["Si", 0.7379, 0.2461, 0.4177], ["Si", 0.4766, 0.4826, 0.4167], ["Si", 0.7878, 0.763, 0.419], ["Si", 0.1315, 0.3821, 0.3779], ["Si", 0.3744, 0.1147, 0.38], ["Si", 0.121, 0.88, 0.3748], ["Si", 0.3763, 0.6255, 0.374], ["Si", 0.6212, 0.3754, 0.3759], ["Si", 0.8781, 0.1273, 0.3797], ["Si", 0.6186, 0.8679, 0.385], ["Si", 0.8922, 0.6215, 0.3781], ["Si", 0.0016, 0.2541, 0.3366], ["Si", 0.2494, 0.0025, 0.3346], ["Si", 0.0004, 0.7509, 0.3337], ["Si", 0.2511, 0.5007, 0.3334], ["Si", 0.4976, 0.2433, 0.3356], ["Si", 0.7444, 0.9987, 0.3389], ["Si", 0.5049, 0.7525, 0.3356], ["Si", 0.7548, 0.5018, 0.3363], ["Si", 0.125, 0.125, 0.2929], ["Si", 0.375, 0.375, 0.2929], ["Si", 0.125, 0.625, 0.2929], ["Si", 0.375, 0.875, 0.2929], ["Si", 0.625, 0.125, 0.2929], ["Si", 0.875, 0.375, 0.2929], ["Si", 0.625, 0.625, 0.2929], ["Si", 0.875, 0.875, 0.2929], ["Si", 0.0, 0.0, 0.251], ["Si", 0.25, 0.25, 0.251], ["Si", 0.0, 0.5, 0.251], ["Si", 0.25, 0.75, 0.251], ["Si", 0.5, 0.0, 0.251], ["Si", 0.75, 0.25, 0.251], ["Si", 0.5, 0.5, 0.251], ["Si", 0.75, 0.75, 0.251], ["Si", 0.125, 0.375, 0.2092], ["Si", 0.375, 0.125, 0.2092], ["Si", 0.125, 0.875, 0.2092], ["Si", 0.375, 0.625, 0.2092], ["Si", 0.625, 0.375, 0.2092], ["Si", 0.875, 0.125, 0.2092], ["Si", 0.625, 0.875, 0.2092], ["Si", 0.875, 0.625, 0.2092], ["Si", 0.0, 0.25, 0.1674], ["Si", 0.25, 0.0, 0.1674], ["Si", 0.0, 0.75, 0.1674], ["Si", 0.25, 0.5, 0.1674], ["Si", 0.5, 0.25, 0.1674], ["Si", 0.75, 0.0, 0.1674], ["Si", 0.5, 0.75, 0.1674], ["Si", 0.75, 0.5, 0.1674], ["Si", 0.125, 0.125, 0.1255], ["Si", 0.375, 0.375, 0.1255], ["Si", 0.125, 0.625, 0.1255], ["Si", 0.375, 0.875, 0.1255], ["Si", 0.625, 0.125, 0.1255], ["Si", 0.875, 0.375, 0.1255], ["Si", 0.625, 0.625, 0.1255], ["Si", 0.875, 0.875, 0.1255], ["Si", 1.0, 0.0034, 0.0829], ["Si", 0.2381, 0.2592, 0.0829], ["Si", 0.995, 0.5061, 0.0821], ["Si", 0.2501, 0.7472, 0.082], ["Si", 0.4904, 0.0108, 0.086], ["Si", 0.7461, 0.2509, 0.0817], ["Si", 0.5041, 0.499, 0.0825], ["Si", 0.7446, 0.7524, 0.084], ["Si", 0.1226, 0.392, 0.0376], ["Si", 0.3567, 0.1247, 0.0437], ["Si", 0.1172, 0.8713, 0.0409], ["Si", 0.3916, 0.6333, 0.0408], ["Si", 0.6139, 0.3651, 0.0365], ["Si", 0.8812, 0.135, 0.04], ["Si", 0.6216, 0.893, 0.0474], ["Si", 0.8591, 0.6232, 0.0399], ["Si", 0.9774, 0.2822, 0.9951], ["Si", 0.2582, 0.9788, 0.9998], ["Si", 0.9622, 0.7752, 0.0003], ["Si", 0.2805, 0.5013, 0.9977], ["Si", 0.4534, 0.2577, 0.9974], ["Si", 0.7566, 0.9979, 0.0041], ["Si", 0.494, 0.7972, 0.0007], ["Si", 0.7545, 0.4737, 0.9953], ["O", 0.2707, 0.8123, 0.798], ["N", 0.9911, 0.737, 0.5295], ["O", 0.293, 0.1504, 0.5422], ["O", 0.994, 0.4671, 0.4652], ["Ho", 0.2483, 0.0314, 0.4875], ["O", 0.6394, 0.8187, 0.7861], ["N", 0.0932, 0.6929, 0.6296], ["O", 0.2599, 0.3079, 0.7588], ["Ho", 0.8767, 0.6777, 0.8349], ["O", 0.4657, 0.0311, 0.4719], ["O", 0.441, 0.2046, 0.6684], ["O", 0.2175, 0.2272, 0.4621], ["O", 0.6143, 0.3022, 0.7557], ["Ho", 0.5062, 0.9945, 0.9361], ["Ho", 0.7626, 0.1189, 0.9], ["Ho", 0.4362, 0.8459, 0.7558], ["Ho", 0.5726, 0.714, 0.4945], ["Ho", 0.2487, 0.3406, 0.5201], ["Ho", 0.0735, 0.8473, 0.5851], ["Ho", 0.9538, 0.0487, 0.8197], ["Ho", 0.3924, 0.8774, 0.5759], ["O", 0.4507, 0.1861, 0.9527], ["Ho", 0.9409, 0.3538, 0.8889], ["Ho", 0.2629, 0.3334, 0.6698], ["Ho", 0.9391, 0.6353, 0.6732], ["O", 0.261, 0.3409, 0.6034], ["N", 0.7219, 0.2431, 0.4679], ["N", 0.9253, 0.8471, 0.7987], ["Ho", 0.7311, 0.4273, 0.5983], ["O", 0.4806, 0.6377, 0.8726], ["Ho", 0.2605, 0.6966, 0.671], ["Ho", 0.4304, 0.4382, 0.7581], ["N", 0.2556, 0.9674, 0.6183], ["Ho", 0.78, 0.0998, 0.6024], ["N", 0.4584, 0.6272, 0.7801], ["Ho", 0.1508, 0.1469, 0.5936], ["O", 0.4212, 0.896, 0.8851], ["O", 0.8653, 0.3772, 0.9808], ["O", 0.2531, 0.1533, 0.873], ["Ho", 0.2299, 0.2373, 0.932], ["O", 0.7486, 0.7523, 0.8769], ["O", 0.7745, 0.5949, 0.6325], ["Ho", 0.1196, 0.477, 0.7431], ["O", 0.1868, 0.5048, 0.8067], ["O", 0.5405, 0.4182, 0.6203], ["Ho", 0.8811, 0.5869, 0.5046], ["O", 0.9936, 0.2711, 0.8283], ["O", 0.549, 0.8594, 0.6969], ["N", 0.7404, 0.2971, 0.8646], ["O", 0.6964, 0.0551, 0.9616], ["N", 0.7702, 0.2682, 0.6448], ["N", 0.5714, 0.7873, 0.9546], ["Ho", 0.8152, 0.3194, 0.7916], ["Ho", 0.2882, 0.9746, 0.8405], ["N", 0.5438, 0.0302, 0.5885], ["Ho", 0.1998, 0.3088, 0.8303], ["O", 0.0646, 0.2972, 0.5496], ["O", 0.6773, 0.8802, 0.5111], ["O", 0.7459, 0.5278, 0.8103], ["Ho", 0.5849, 0.8283, 0.8508], ["Ho", 0.2616, 0.1083, 0.7456], ["O", 0.9363, 0.0251, 0.8862], ["O", 0.1918, 0.0393, 0.9582], ["N", 0.0548, 0.4408, 0.6617], ["N", 0.2613, 0.5779, 0.9546], ["Ho", 0.4246, 0.9885, 0.6615], ["Ho", 0.6069, 0.6797, 0.6628], ["O", 0.6464, 0.2523, 0.5577], ["O", 0.7834, 0.1092, 0.7874], ["Ho", 0.0975, 0.4895, 0.5968], ["O", 0.7052, 0.5292, 0.9522], ["Ho", 0.0999, 0.8364, 0.7597], ["N", 0.9791, 0.0246, 0.6092], ["Ho", 0.7605, 0.7164, 0.9414], ["Ho", 0.0702, 0.9062, 0.9207], ["O", 0.6241, 0.5708, 0.5407], ["Ho", 0.5694, 0.1659, 0.8098], ["Ho", 0.4655, 0.2353, 0.5902], ["O", 0.8457, 0.8804, 0.9894], ["O", 0.9329, 0.546, 0.8814], ["Ho", 0.6186, 0.0678, 0.5193], ["N", 0.157, 0.6455, 0.4403], ["O", 0.9362, 0.3772, 0.7421], ["O", 0.4383, 0.3742, 0.5361], ["O", 0.2148, 0.8895, 0.5335], ["N", 0.3326, 0.8513, 0.4437], ["N", 0.8763, 0.8807, 0.4351], ["N", 0.14, 0.1755, 0.6821], ["Ho", 0.6067, 0.3236, 0.6842], ["O", 0.2958, 0.5064, 0.7053], ["O", 0.5789, 0.518, 0.7066], ["Ho", 0.6016, 0.4623, 0.8578], ["O", 0.7583, 0.6848, 0.4622], ["O", 0.7745, 0.7174, 0.7126], ["O", 0.0832, 0.6641, 0.724], ["O", 0.0375, 0.03, 0.4676], ["O", 0.4656, 0.3533, 0.8258], ["O", 0.3782, 0.3755, 0.4333], ["Ho", 0.3763, 0.7254, 0.9248], ["Ho", 0.3128, 0.6446, 0.8284], ["N", 0.1863, 0.7705, 0.8868], ["N", 0.272, 0.9098, 0.7106], ["Ho", 0.4318, 0.5585, 0.5751], ["O", 0.9673, 0.9275, 0.716], ["O", 0.3483, 0.3637, 0.9852], ["N", 0.9854, 0.7381, 0.9506], ["O", 0.5382, 0.5342, 0.4588], ["O", 0.1493, 0.3848, 0.8916], ["O", 0.4052, 0.7173, 0.5306], ["Ho", 0.793, 0.9002, 0.7473], ["Ho", 0.8792, 0.9005, 0.5036], ["O", 0.8279, 0.0848, 0.5334], ["Ho", 0.0988, 0.9817, 0.6697], ["Ho", 0.2033, 0.7019, 0.5067], ["Ho", 0.9097, 0.2525, 0.5071], ["O", 0.827, 0.4161, 0.535], ["O", 0.0235, 0.2431, 0.9488], ["Ho", 0.6144, 0.3927, 0.5062], ["Ho", 0.9534, 0.2795, 0.6827], ["Ho", 0.1024, 0.6011, 0.9151], ["N", 0.4218, 0.0371, 0.7896], ["Ho", 0.6557, 0.6259, 0.7595], ["N", 0.4256, 0.7115, 0.6247], ["N", 0.3732, 0.8876, 0.9815], ["O", 0.2288, 0.5361, 0.5455], ["O", 0.1394, 0.0432, 0.7933], ["O", 0.6194, 0.0291, 0.8703]]}, "structure_after_r2scan": {"lattice_angstrom": [[10.88, 0.0, 0.0], [0.0, 10.88, 0.0], [0.0, 0.0, 32.503]], "sites_fractional": [["Si", 0.9854, 0.9764, 0.423], ["Si", 0.2764, 0.2641, 0.4184], ["Si", 0.0561, 0.5307, 0.4237], ["Si", 0.249, 0.7463, 0.4125], ["Si", 0.4503, 0.9495, 0.4279], ["Si", 0.744, 0.2427, 0.4162], ["Si", 0.4798, 0.4742, 0.417], ["Si", 0.7884, 0.7566, 0.4204], ["Si", 0.134, 0.3764, 0.3789], ["Si", 0.3778, 0.1096, 0.3802], ["Si", 0.1215, 0.8766, 0.3756], ["Si", 0.3796, 0.6213, 0.3748], ["Si", 0.6232, 0.3719, 0.3751], ["Si", 0.8832, 0.1219, 0.3794], ["Si", 0.6201, 0.8616, 0.386], ["Si", 0.8943, 0.6192, 0.3787], ["Si", 0.0025, 0.253, 0.3364], ["Si", 0.2483, 0.0008, 0.3348], ["Si", 1.0, 0.7502, 0.3338], ["Si", 0.2513, 0.4989, 0.334], ["Si", 0.4968, 0.2417, 0.3353], ["Si", 0.7445, 0.9958, 0.339], ["Si", 0.5046, 0.7503, 0.3356], ["Si", 0.7558, 0.5019, 0.3362], ["Si", 0.125, 0.125, 0.2929], ["Si", 0.375, 0.375, 0.2929], ["Si", 0.125, 0.625, 0.2929], ["Si", 0.375, 0.875, 0.2929], ["Si", 0.625, 0.125, 0.2929], ["Si", 0.875, 0.375, 0.2929], ["Si", 0.625, 0.625, 0.2929], ["Si", 0.875, 0.875, 0.2929], ["Si", 0.0, 0.0, 0.251], ["Si", 0.25, 0.25, 0.251], ["Si", 0.0, 0.5, 0.251], ["Si", 0.25, 0.75, 0.251], ["Si", 0.5, 0.0, 0.251], ["Si", 0.75, 0.25, 0.251], ["Si", 0.5, 0.5, 0.251], ["Si", 0.75, 0.75, 0.251], ["Si", 0.125, 0.375, 0.2092], ["Si", 0.375, 0.125, 0.2092], ["Si", 0.125, 0.875, 0.2092], ["Si", 0.375, 0.625, 0.2092], ["Si", 0.625, 0.375, 0.2092], ["Si", 0.875, 0.125, 0.2092], ["Si", 0.625, 0.875, 0.2092], ["Si", 0.875, 0.625, 0.2092], ["Si", 0.0, 0.25, 0.1674], ["Si", 0.25, 0.0, 0.1674], ["Si", 0.0, 0.75, 0.1674], ["Si", 0.25, 0.5, 0.1674], ["Si", 0.5, 0.25, 0.1674], ["Si", 0.75, 0.0, 0.1674], ["Si", 0.5, 0.75, 0.1674], ["Si", 0.75, 0.5, 0.1674], ["Si", 0.125, 0.125, 0.1255], ["Si", 0.375, 0.375, 0.1255], ["Si", 0.125, 0.625, 0.1255], ["Si", 0.375, 0.875, 0.1255], ["Si", 0.625, 0.125, 0.1255], ["Si", 0.875, 0.375, 0.1255], ["Si", 0.625, 0.625, 0.1255], ["Si", 0.875, 0.875, 0.1255], ["Si", 0.0006, 0.0027, 0.0825], ["Si", 0.2403, 0.2584, 0.0828], ["Si", 0.9973, 0.5038, 0.082], ["Si", 0.2517, 0.7458, 0.0816], ["Si", 0.4922, 0.0092, 0.0859], ["Si", 0.7478, 0.2497, 0.0812], ["Si", 0.5033, 0.4992, 0.0818], ["Si", 0.7459, 0.7521, 0.0841], ["Si", 0.1272, 0.3914, 0.0369], ["Si", 0.3596, 0.124, 0.0436], ["Si", 0.1197, 0.8713, 0.0404], ["Si", 0.3906, 0.6316, 0.0385], ["Si", 0.6151, 0.3646, 0.0361], ["Si", 0.8841, 0.1343, 0.0385], ["Si", 0.6225, 0.8911, 0.0467], ["Si", 0.8627, 0.6236, 0.0403], ["Si", 0.9844, 0.2829, 0.9942], ["Si", 0.2624, 0.9796, 0.9998], ["Si", 0.9648, 0.7741, 0.9999], ["Si", 0.2817, 0.4974, 0.9947], ["Si", 0.4551, 0.2545, 0.9964], ["Si", 0.7586, 0.9959, 0.0031], ["Si", 0.4948, 0.797, 0.9996], ["Si", 0.7601, 0.4737, 0.9964], ["O", 0.2762, 0.7844, 0.798], ["N", 0.9951, 0.7182, 0.5286], ["O", 0.2926, 0.1292, 0.5442], ["O", 1.0, 0.4639, 0.4659], ["Ho", 0.25, 0.0136, 0.4882], ["O", 0.6515, 0.7933, 0.7859], ["N", 0.0968, 0.6644, 0.6284], ["O", 0.2722, 0.2764, 0.7451], ["Ho", 0.8721, 0.6624, 0.8327], ["O", 0.4697, 0.0209, 0.4733], ["O", 0.4459, 0.1766, 0.6653], ["O", 0.2236, 0.2139, 0.4629], ["O", 0.6294, 0.2694, 0.752], ["Ho", 0.5121, 0.9886, 0.934], ["Ho", 0.77, 0.1134, 0.898], ["Ho", 0.4413, 0.8197, 0.7548], ["Ho", 0.5787, 0.6908, 0.4967], ["Ho", 0.2491, 0.3168, 0.5219], ["Ho", 0.0814, 0.8204, 0.584], ["Ho", 0.9646, 0.0289, 0.8188], ["Ho", 0.3936, 0.8493, 0.5748], ["O", 0.4557, 0.1802, 0.9517], ["Ho", 0.9634, 0.3441, 0.8838], ["Ho", 0.2712, 0.3049, 0.6703], ["Ho", 0.9448, 0.6083, 0.6718], ["O", 0.2675, 0.3246, 0.6036], ["N", 0.7346, 0.2395, 0.4666], ["N", 0.9373, 0.8273, 0.7983], ["Ho", 0.7331, 0.4027, 0.5975], ["O", 0.4871, 0.6243, 0.8704], ["Ho", 0.2654, 0.6775, 0.6682], ["Ho", 0.4274, 0.4217, 0.7553], ["N", 0.2574, 0.9291, 0.6185], ["Ho", 0.7883, 0.077, 0.6011], ["N", 0.4648, 0.6096, 0.7769], ["Ho", 0.1503, 0.1227, 0.5952], ["O", 0.4338, 0.8836, 0.8833], ["O", 0.8713, 0.3783, 0.9828], ["O", 0.2604, 0.1262, 0.8729], ["Ho", 0.2394, 0.2283, 0.9295], ["O", 0.7523, 0.7349, 0.8771], ["O", 0.776, 0.566, 0.6335], ["Ho", 0.1268, 0.4552, 0.7383], ["O", 0.2333, 0.4624, 0.7972], ["O", 0.5451, 0.3932, 0.62], ["Ho", 0.8807, 0.569, 0.5049], ["O", 0.0059, 0.2497, 0.8252], ["O", 0.5424, 0.8213, 0.6949], ["N", 0.7572, 0.2907, 0.8629], ["O", 0.7011, 0.0481, 0.9592], ["N", 0.7777, 0.2432, 0.6436], ["N", 0.5723, 0.7846, 0.9535], ["Ho", 0.8229, 0.295, 0.7898], ["Ho", 0.29, 0.9452, 0.8419], ["N", 0.5403, 0.0048, 0.5881], ["Ho", 0.2086, 0.2722, 0.8266], ["O", 0.0657, 0.2744, 0.5526], ["O", 0.6813, 0.8586, 0.514], ["O", 0.7484, 0.5102, 0.8073], ["Ho", 0.5951, 0.8178, 0.8498], ["Ho", 0.2778, 0.0761, 0.7457], ["O", 0.9419, 0.0208, 0.8851], ["O", 0.1933, 0.0426, 0.9592], ["N", 0.0589, 0.4199, 0.6639], ["N", 0.2632, 0.5703, 0.9503], ["Ho", 0.4271, 0.9614, 0.6593], ["Ho", 0.604, 0.6479, 0.6608], ["O", 0.6452, 0.23, 0.5572], ["O", 0.7942, 0.0879, 0.7882], ["Ho", 0.106, 0.4613, 0.5978], ["O", 0.7137, 0.5303, 0.953], ["Ho", 0.1089, 0.8133, 0.7583], ["N", 0.9807, 0.9922, 0.6065], ["Ho", 0.7612, 0.7158, 0.9421], ["Ho", 0.0741, 0.9137, 0.9227], ["O", 0.626, 0.5466, 0.5413], ["Ho", 0.5783, 0.1436, 0.8063], ["Ho", 0.4663, 0.2138, 0.5895], ["O", 0.8471, 0.8771, 0.9891], ["O", 0.9649, 0.5356, 0.8717], ["Ho", 0.6171, 0.0433, 0.5215], ["N", 0.1604, 0.6404, 0.4396], ["O", 0.948, 0.3488, 0.7416], ["O", 0.4395, 0.3506, 0.5356], ["O", 0.2209, 0.8661, 0.5326], ["N", 0.3331, 0.8497, 0.4427], ["N", 0.8744, 0.8762, 0.4368], ["N", 0.1381, 0.1523, 0.67], ["Ho", 0.6111, 0.2974, 0.6828], ["O", 0.2999, 0.491, 0.7013], ["O", 0.5821, 0.4911, 0.7058], ["Ho", 0.6126, 0.4427, 0.8542], ["O", 0.7638, 0.6742, 0.4634], ["O", 0.7848, 0.698, 0.7126], ["O", 0.085, 0.6431, 0.7239], ["O", 0.0394, 0.0207, 0.4694], ["O", 0.4844, 0.3297, 0.8214], ["O", 0.3799, 0.3685, 0.4334], ["Ho", 0.3849, 0.7177, 0.9226], ["Ho", 0.3295, 0.6148, 0.8252], ["N", 0.1923, 0.7845, 0.8885], ["N", 0.2749, 0.8883, 0.7109], ["Ho", 0.4309, 0.5327, 0.5732], ["O", 0.9787, 0.9166, 0.7178], ["O", 0.3496, 0.3593, 0.9826], ["N", 0.9873, 0.74, 0.9496], ["O", 0.5441, 0.5195, 0.4598], ["O", 0.1685, 0.3595, 0.884], ["O", 0.4064, 0.6908, 0.5295], ["Ho", 0.8072, 0.8761, 0.748], ["Ho", 0.8808, 0.8843, 0.5051], ["O", 0.8269, 0.0691, 0.5333], ["Ho", 0.1022, 0.9574, 0.6683], ["Ho", 0.2013, 0.6784, 0.5066], ["Ho", 0.9122, 0.233, 0.5073], ["O", 0.8297, 0.3951, 0.5355], ["O", 0.0324, 0.2503, 0.947], ["Ho", 0.6163, 0.3717, 0.5062], ["Ho", 0.9594, 0.2575, 0.6816], ["Ho", 0.1043, 0.6156, 0.9134], ["N", 0.4316, 0.0112, 0.7879], ["Ho", 0.6616, 0.6057, 0.7565], ["N", 0.4281, 0.6829, 0.6226], ["N", 0.3769, 0.8896, 0.9802], ["O", 0.2292, 0.5128, 0.5454], ["O", 0.1529, 0.0297, 0.7939], ["O", 0.6307, 0.0182, 0.8679]]}, "definitions": "The barrier for holes is the channel's valence edge less the insulator's, and that for electrons is the insulator's conduction edge less the channel's. By our own rule, the glass's valence edge passes over one filled level for every 20 anions, which in oxides usually puts it 0.2 to 0.7 eV under the highest, and with nitrogen can put it further. Its conduction edge passes over up to as many empty levels that are spread over fewer than ten atoms.", "run_times": ["r²SCAN and HSE06 on the channel's crystal in our DFT code (8 atoms): 26 s on 16 vCPUs (Intel Xeon).", "melt, quench and vibrations of the glass with PET-MAD, 6 runs (99 atoms): 2,277 to 2,701 s each on 4 vCPUs (AMD EPYC).", "r²SCAN relaxation of the glass in our DFT code, 6 runs (99 atoms): 150 to 256 s each on 16 vCPUs (AMD EPYC, Intel Xeon).", "levels of the glass in our DFT code, once with HSE06 and twice with dielectric-dependent PBE0, 6 runs (99 atoms): 302 to 2,046 s each on 16 vCPUs (AMD EPYC, Intel Xeon).", "melt and quench of the insulator on the channel with PET-MAD, 10 runs (215 atoms): 451 to 3,011 s each on 16 vCPUs (AMD EPYC, Intel Xeon).", "r²SCAN relaxation of the stack in our DFT code, 10 runs (215 atoms): 160 to 277 s each on 16 vCPUs (AMD EPYC, Intel Xeon)."]}